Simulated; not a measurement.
{"formula": "Co10GeB3", "space_group": "Fm-3m", "property": "a calculation that gave no result", "of": {"calculation": "the vibrations' shifts with pressure"}, "method": {"name": "the vibrations' shifts with pressure, for the crystal as relaxed in r²SCAN", "program": "dft"}, "notes": ["The remaining notes are on the crystal's structure and ground state.", "r²SCAN puts the magnetic metals Cr, Fe and Co too low in energy beside many of their compounds, so one that has been made can seem unstable, most of all where that element is among its competing phases.", "r²SCAN can give a metal moments that are too large, or that the real one lacks, and can choose the wrong order."], "structure": {"cell": {"a": 10.333}, "sites": [["Co", "32f", 0.3803, 0.3803, 0.3803], ["Co", "48h", 0, 0.1675, 0.1675], ["Ge", "8c", 0.25, 0.25, 0.25], ["B", "24e", 0.2796, 0, 0]], "relaxed_in": "r²SCAN", "starting_structure": "a calculated one from the Alexandria database"}, "ground_state": {"method": "r²SCAN", "program": "dft", "energy_above_hull_meV_per_atom": 61, "magnetic_order": "ferromagnetic"}, "notes_on_the_results": {"notes": ["It was stopped before it finished."]}, "run_times": {"this_calculation": ["r²SCAN relaxation in a fixed cell, 3 runs (28 atoms, 7×7×7 k-mesh, spin-polarised): from 56 s (4 steps) to 4.0 min (10 steps) on 16 vCPUs (Intel Xeon), summing to 6.4 min.", "r²SCAN finite-difference Γ-point phonons with their ground state (28 atoms, 7×7×7 k-mesh, spin-polarised): 1.8 h on 16 vCPUs (Intel Xeon).", "r²SCAN finite-difference Γ-point phonons with their ground state, with its SCF unconverged (28 atoms, 7×7×7 k-mesh, spin-polarised): 43 min on 16 vCPUs (Intel Xeon).", "r²SCAN finite-difference Γ-point phonons with their ground state, unfinished (28 atoms, 7×7×7 k-mesh, spin-polarised): 5.0 h on 16 vCPUs (Intel Xeon).", "Together these used 121 vCPU-hours."]}}